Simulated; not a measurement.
{"formula": "Ba2InMoO6", "space_group": "I4/mmm", "property": "relaxed structure and formation energy", "method": {"name": "r²SCAN+U (U = 2.7 eV on Mo)", "program": "dft", "known_error": "On oxides and halides with a U in our tests, it missed measured formation enthalpies by 0.03 eV per atom and volumes by 1% on average. Its competing phases and elements may have used any of our builds. Put on one zero, their energies agreed within 0.13 meV per atom in nine of ten, but about one magnetic run in fifty ended in another state."}, "notes": ["The hull is built from a list of measured and predicted phases of these elements, in the same method. Most of those were relaxed by a learned potential and then loosely by DFT, which in a few left the potential's cell as it was.", "The energies of the metals with a U, and of O₂, F₂ and Cl₂, each have a shift that is fitted to measured formation enthalpies.", "A label such as O1 counts that element's sites, in the structure's order.", "The formation energy is relative to bcc Ba, tetragonal In, Mo's fitted energy and O₂'s fitted energy.", "Our list of phases has no other structure of this formula, so none was compared.", "Its gap is called direct or indirect in the zone of the magnetic cell, which is twice as large as the crystal's primitive cell and folds its bands.", "The gap in r²SCAN+U may be too narrow, but a U on Mo or W can also open a gap in a crystal that is really a metal.", "r²SCAN+U can choose the wrong magnetic order, or give one to a crystal that really has none.", "A U can give moments to a compound with one d electron that really has none, as it does the metal SrVO₃, and VO₂, whose ions really pair."], "caution": "Some of these results are doubtful; see the notes after them.", "values": {"formation_energy_eV_per_atom": -2.581, "energy_above_hull_meV_per_atom": 0, "band_gap_eV": 1.16, "gap_is_direct": false, "least_direct_gap_eV": 1.18, "density_g_per_cm3": 6.82, "volume_Å3_per_atom": 14.15, "magnetic_order": "antiferromagnetic", "kind_of_order_is_decided_in_this_method": true, "net_moment_μB_per_formula_unit": 0.0, "dimensions_of_bonding": 3, "is_polar": false, "nearest_neighbours_Å": {"Mo–O": 1.9, "In–O": 2.15, "Ba–O": 2.92}, "neighbours": {"Ba": "12 O (8 at 2.92 and 4 at 2.95 Å) [BaO₁₂ cuboctahedron]", "In": "6 O (4 at 2.15 and 2 at 2.18 Å) [InO₆ octahedron]", "Mo": "6 O (2 at 1.90 and 4 at 2.02 Å) [MoO₆ octahedron]", "O1": "1 Mo at 1.90 Å, 1 In at 2.18 Å (Mo–O–In 180°) and 4 Ba at 2.95 Å", "O2": "1 Mo at 2.02 Å, 1 In at 2.15 Å (Mo–O–In 180°) and 4 Ba at 2.92 Å"}, "shortest_distances_of_other_pairs_Å": {"Ba–In": 3.58, "Ba–Mo": 3.58}, "lowest_mixture_of_other_formulas": [{"formula": "Ba3In2MoO9", "space_group": "Immm", "share_of_atoms": 0.75, "formation_energy_eV_per_atom": -2.55, "structure_is_by_analogy": true}, {"formula": "BaMoO3", "space_group": "P4/mmm", "share_of_atoms": 0.25, "formation_energy_eV_per_atom": -2.641, "structure_is_by_analogy": true}], "energy_above_that_mixture_meV_per_atom": -9}, "structure": {"cell": {"a": 5.887, "c": 8.165}, "sites": [["Ba", "4d", 0, 0.5, 0.25], ["In", "2a", 0, 0, 0], ["Mo", "2b", 0, 0, 0.5], ["O", "4e", 0, 0, 0.2667], ["O", "8h", 0.2579, 0.2579, 0]], "relaxed_in": "r²SCAN+U (U = 2.7 eV on Mo)", "before_relaxation": {"source": "a calculated one from the Alexandria database", "space_group": "I4/mmm", "cell": {"a": 5.966, "c": 8.292}, "sites": [["Ba", "4d", 0, 0.5, 0.25], ["In", "2a", 0, 0, 0], ["Mo", "2b", 0, 0, 0.5], ["O", "4e", 0, 0, 0.2657], ["O", "8h", 0.2576, 0.2576, 0]]}}, "notes_on_the_results": {"notes": ["DFT reaches this structure both by itself and after a learned potential has taken the relaxation's first steps. No distortion of lower symmetry was looked for, except any that an order of spins or orbitals brings, so the crystal may be unstable against one.", "Through its 12 O, Ba shares faces with 6 Ba, 4 In and 4 Mo, and corners with 12 Ba. Through its 6 O, In shares faces with 8 Ba, and corners with 6 Mo. Through its 6 O, Mo shares faces with 8 Ba, and corners with 6 In.", "Occupations of the d shells' natural orbitals, out of 1 for each spin, with U = 2.7 eV on Mo: Mo, majority 0.98, 0.40, 0.37, 0.34 × 2 and minority 0.38, 0.36, 0.30 × 2, 0.25.", "The electrons with a U may settle in several states, and this is the lowest that a search found in this cell."]}, "run_times": {"relaxation_and_ground_state": ["The learned potential PET-MAD, first guess at the structure, which DFT may not use (10 atoms): 14 s on 4 vCPUs (AMD EPYC).", "r²SCAN+U single point, 13 runs: from 7 s (10 atoms, 75 k-points, spin-polarised) to 27 s (10 atoms, 8×8×8 k-mesh, spin-polarised) on 4 vCPUs (AMD EPYC), summing to 3.2 min.", "r²SCAN+U single point (20 atoms, 64 k-points, spin-polarised, light settings): 9 s on 16 vCPUs (AMD EPYC).", "r²SCAN+U search for the lowest filling of the orbitals, 3 runs (spin-polarised, light settings): from 10 s (20 atoms, 8 k-points) to 41 s (10 atoms, 16 k-points) on 4 vCPUs (AMD EPYC), summing to 85 s.", "r²SCAN+U relaxation, 2 runs (10 atoms, spin-polarised, 7 steps): 20 s (75 k-points) and 23 s (5×5×5 k-mesh) on 4 vCPUs (AMD EPYC).", "r²SCAN+U relaxation, 3 runs (spin-polarised): from 14 s (10 atoms, 7×7×7 k-mesh, 2 steps) to 29 s (20 atoms, 192 k-points, 3 steps) on 16 vCPUs, summing to 64 s.", "r²SCAN+U single point with band energies, 2 runs (20 atoms, 192 k-points, spin-polarised): 17 s (bands at 17 k-points) and 37 s (bands at 58 k-points) on 16 vCPUs (AMD EPYC).", "Together these used 56 vCPU-minutes."]}}